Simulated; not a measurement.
{"material": "Cu₃Au(111) on C(001) (diamond structure)", "family": "metal films on covalent crystals", "design": {"metal": "Cu3Au(111)", "substrate": "diamond(001)"}, "interface": "Cu₃Au(111) on C(001) (diamond structure)", "metal_structure": "L1₂", "model": "A clean film on a clean face, at 0 K. It is strained to a common cell with at least six of its atoms to a layer, and never to a smaller one or a multiple of that, even where the two lattices match, so it usually meets the face at many different sites. The work of adhesion is the work to part them, or twice the metal's surface energy if that is less. The contact angle follows from it by the Young–Dupré equation.", "method": "r²SCAN+rVV10 with PAW at 450 eV, in the DFT code. The learned potential PET-MAD searched for the face's reconstruction and the film's placing, and DFT relaxed the lowest that it found, with the ceramic's lower half held and the film's outer layers rigid. There is no dipole correction. Each material's crystal and surface energy, and an insulator's band edges, were calculated once beforehand, and aren't among this design's timed runs.", "check_against_measurements": {"summary": "This method failed its check. The work of adhesion was compared with published wetting, mostly read at second hand. Nearly all is of liquid drops, whose works were divided by 0.78, the median ratio of the liquids' measured tensions to the calculated surface energies. On 27 pairs, changes were 0.65 J/m² off, where 0.45 was allowed and predicting none gives 0.61, and the values were 0.7 J/m² too high on average, perhaps because the measured faces were oxidised. Changes of metal on one crystal were 0.44 off, against 0.70, and changes of crystal 0.92, against 0.36. The angle was not scored, and the height and the barrier are unchecked. Only six of the listed crystals were compared, and no film of Sb, Bi or a compound.", "properties": {}}, "known_limit": "The work to part is the strained film's, while the metal's surface energy is the unstrained one. The contact angle, the cap on the work of adhesion and any interface energy therefore mix the two, and may be biased where the strain changes the film's area by over 5%, as it does in this cell. The size of that bias wasn't calculated.", "warnings": ["The film is perfectly ordered, and none of its elements is let gather at a face. Its contact angle is only formal."], "work_of_adhesion_J_per_m2": 2.38, "work_to_part_J_per_m2": 2.38, "work_to_part_before_sides_relax_J_per_m2": 3.78, "work_to_part_by_PET_MAD_J_per_m2": 1.62, "given_back_as_sides_relax_J_per_m2": {"film": 0.24, "ceramic": 1.16}, "contact_angle_degrees": 63, "metal_surface_energy_J_per_m2": 1.63, "ceramic_surface_energy_mean_of_both_faces_J_per_m2": 5.57, "first_layer_above_highest_ceramic_atom_angstrom": 1.88, "first_layer_to_nearest_ceramic_atom": {"Au–C": {"least_angstrom": 2.14, "mean_angstrom": 2.2, "film_atoms": 4, "film_atoms_near_the_least": 4, "near_means_within_angstrom": 0.35}, "Cu–C": {"least_angstrom": 1.99, "mean_angstrom": 2.23, "film_atoms": 12, "film_atoms_near_the_least": 10, "near_means_within_angstrom": 0.35}}, "in_the_top_angstrom_of_a_cell_of_the_bare_face": "4 C", "area_angstrom2": 88.6, "film_principal_strains": [-0.0325, -0.0425], "angle_as_laid_between_film_shortest_in_plane_bond_and_face_shortest_repeat_degrees": 29.7, "k_mesh": [5, 2, 1], "electron_barrier_with_HSE06_edges_eV": 4.42, "ceramic_HSE06_gap_on_its_mesh_eV": 5.34, "barrier_range_over_the_middle_atoms_eV": 0.45, "barrier_definition": "The bulk's HSE06 conduction edge, lined up on the electrostatic potential at the slab's middle atoms, less the slab's r²SCAN+rVV10 Fermi level. The range is the span of those atoms' line-ups. That span is between single sites of a thin, relaxed slab, and isn't the mean's error. In 173 test designs the innermost atoms alone moved the mean by at most about 0.25 eV.", "bulk_HSE06_and_r2SCAN_edges_seconds_on_16_CPUs": 7, "crystals": ["Cu₃Au is indexed in Pm-3m, with a = 3.716 Å, as DFT relaxed it. It started from the Crystallography Open Database's entry 9013496, which PET-MAD relaxed first."], "structure_relaxed_by_PET_MAD": {"cell_angstrom": [[5.032, 0.0, 0.0], [0.0, 17.612, 0.0], [0.0, 0.0, 27.346]], "elements": ["C", "C", "C", "C", "C", "C", "C", "C", "C", "C", "C", "C", "C", "C", "C", "C", "C", "C", "C", "C", "C", "C", "C", "C", "C", "C", "C", "C", "C", "C", "C", "C", "C", "C", "C", "C", "C", "C", "C", "C", "C", "C", "C", "C", "C", "C", "C", "C", "C", "C", "C", "C", "C", "C", "C", "C", "C", "C", "C", "C", "C", "C", "C", "C", "C", "C", "C", "C", "C", "C", "C", "C", "C", "C", "C", "C", "C", "C", "C", "C", "C", "C", "C", "C", "C", "C", "C", "C", "C", "C", "C", "C", "C", "C", "C", "C", "C", "C", "C", "C", "C", "C", "C", "C", "C", "C", "C", "C", "C", "C", "C", "C", "C", "C", "C", "C", "C", "C", "C", "C", "C", "C", "C", "C", "C", "C", "C", "C", "C", "C", "C", "C", "C", "C", "C", "C", "C", "C", "C", "C", "Cu", "Cu", "Cu", "Cu", "Cu", "Cu", "Cu", "Cu", "Cu", "Cu", "Cu", "Cu", "Au", "Au", "Au", "Au", "Cu", "Cu", "Cu", "Cu", "Cu", "Cu", "Cu", "Cu", "Cu", "Cu", "Cu", "Cu", "Au", "Au", "Au", "Au", "Cu", "Cu", "Cu", "Cu", "Cu", "Cu", "Cu", "Cu", "Cu", "Cu", "Cu", "Cu", "Au", "Au", "Au", "Au", "Cu", "Cu", "Cu", "Cu", "Cu", "Cu", "Cu", "Cu", "Cu", "Cu", "Cu", "Cu", "Au", "Au", "Au", "Au"], "positions_angstrom": [[0.687, 1.26, 5.5], [0.687, 3.776, 5.5], [0.687, 6.292, 5.5], [0.687, 8.807, 5.5], [0.687, 11.323, 5.5], [0.687, 13.839, 5.5], [0.687, 16.355, 5.5], [4.344, 1.26, 5.5], [4.344, 3.776, 5.5], [4.344, 6.292, 5.5], [4.344, 8.808, 5.5], [4.344, 11.323, 5.5], [4.344, 13.839, 5.5], [4.344, 16.355, 5.5], [1.165, 0.002, 6.179], [1.165, 2.517, 6.179], [1.165, 5.033, 6.179], [1.165, 7.549, 6.179], [1.165, 10.065, 6.179], [1.165, 12.581, 6.179], [1.165, 15.097, 6.179], [3.866, 0.002, 6.179], [3.866, 2.518, 6.179], [3.866, 5.034, 6.179], [3.866, 7.549, 6.179], [3.866, 10.065, 6.179], [3.866, 12.581, 6.179], [3.866, 15.097, 6.179], [5.031, 0.001, 7.237], [5.031, 2.517, 7.237], [5.031, 5.033, 7.237], [5.031, 7.549, 7.237], [5.031, 10.065, 7.237], [5.031, 12.581, 7.237], [5.031, 15.097, 7.237], [2.516, 0.001, 6.983], [2.516, 2.517, 6.983], [2.516, 5.033, 6.983], [2.516, 7.549, 6.983], [2.516, 10.065, 6.983], [2.516, 12.581, 6.983], [2.516, 15.097, 6.983], [2.516, 1.259, 7.928], [2.516, 3.775, 7.928], [2.516, 6.291, 7.928], [2.516, 8.806, 7.928], [2.516, 11.322, 7.928], [2.516, 13.838, 7.928], [2.516, 16.354, 7.928], [5.032, 1.259, 8.072], [5.032, 3.775, 8.072], [5.032, 6.291, 8.072], [5.032, 8.807, 8.072], [5.032, 11.323, 8.072], [5.032, 13.838, 8.072], [5.032, 16.355, 8.072], [1.258, 1.258, 8.896], [1.258, 3.774, 8.896], [1.258, 6.29, 8.896], [1.258, 8.806, 8.896], [1.258, 11.322, 8.896], [1.258, 13.838, 8.896], [1.258, 16.354, 8.896], [3.774, 1.258, 8.896], [3.774, 3.774, 8.896], [3.774, 6.29, 8.896], [3.774, 8.806, 8.896], [3.774, 11.322, 8.896], [3.774, 13.838, 8.896], [3.774, 16.354, 8.896], [1.279, 0.001, 9.784], [1.281, 2.519, 9.78], [1.282, 5.032, 9.779], [1.28, 7.546, 9.782], [1.282, 10.062, 9.784], [1.282, 12.582, 9.794], [1.279, 15.094, 9.794], [3.748, 0.002, 9.782], [3.751, 2.519, 9.781], [3.75, 5.031, 9.779], [3.75, 7.546, 9.781], [3.751, 10.062, 9.784], [3.752, 12.581, 9.794], [3.749, 15.094, 9.793], [-0.005, 0.005, 10.615], [0.001, 2.523, 10.613], [0.0, 5.032, 10.608], [-0.002, 7.542, 10.614], [0.002, 10.059, 10.615], [0.004, 12.58, 10.635], [-0.005, 15.097, 10.634], [2.514, 0.005, 10.732], [2.515, 2.521, 10.725], [2.516, 5.032, 10.726], [2.515, 7.543, 10.726], [2.517, 10.059, 10.733], [2.517, 12.579, 10.749], [2.514, 15.096, 10.748], [2.513, 1.271, 11.65], [2.517, 3.777, 11.651], [2.515, 6.287, 11.65], [2.515, 8.794, 11.654], [2.52, 11.312, 11.669], [2.516, 13.838, 11.694], [2.51, 16.363, 11.667], [5.022, 16.368, 11.469], [5.03, 1.267, 11.454], [5.035, 3.786, 11.456], [5.029, 6.278, 11.455], [5.03, 8.8, 11.457], [5.038, 11.307, 11.469], [5.032, 13.841, 11.496], [1.165, 1.278, 12.46], [1.169, 3.781, 12.467], [1.164, 6.278, 12.457], [1.167, 8.788, 12.462], [1.172, 11.304, 12.483], [1.175, 13.84, 12.519], [1.156, 16.374, 12.47], [3.859, 1.278, 12.457], [3.867, 3.785, 12.459], [3.862, 6.282, 12.464], [3.861, 8.786, 12.466], [3.872, 11.303, 12.47], [3.857, 13.838, 12.523], [3.855, 16.37, 12.483], [0.804, 0.036, 13.262], [0.794, 2.529, 13.252], [0.846, 5.031, 13.282], [0.78, 7.527, 13.218], [0.811, 10.028, 13.284], [0.795, 12.558, 13.288], [0.78, 15.128, 13.264], [4.195, 0.036, 13.283], [4.249, 2.536, 13.221], [4.184, 5.033, 13.281], [4.238, 7.528, 13.251], [4.214, 10.03, 13.272], [4.258, 12.548, 13.261], [4.239, 15.118, 13.298], [7.616, 0.459, 14.776], [5.039, 13.873, 15.483], [7.656, 9.586, 14.81], [5.0, 5.045, 15.17], [6.28, 2.689, 15.207], [3.819, 15.899, 15.163], [6.336, 11.834, 15.128], [3.841, 7.349, 15.199], [5.095, 0.491, 15.182], [7.607, 13.865, 15.403], [5.199, 9.633, 15.232], [7.542, 5.016, 14.784], [3.726, 2.71, 15.314], [6.369, 15.94, 15.306], [3.78, 11.762, 15.314], [6.395, 7.348, 15.293], [5.069, 2.112, 17.493], [7.587, 15.334, 17.536], [5.051, 10.907, 17.482], [7.594, 6.516, 17.457], [3.818, 4.321, 17.418], [6.319, -0.073, 17.418], [3.808, 13.09, 17.574], [6.318, 8.704, 17.51], [7.581, 2.128, 17.534], [5.079, 15.345, 17.549], [7.549, 10.885, 17.404], [5.067, 6.506, 17.443], [6.34, 4.322, 17.328], [3.79, -0.084, 17.372], [6.332, 13.094, 17.565], [3.802, 8.725, 17.399], [7.584, 3.57, 19.701], [5.068, 16.779, 19.701], [7.584, 12.376, 19.701], [5.068, 7.973, 19.701], [3.81, 1.369, 19.701], [6.326, 14.578, 19.701], [3.81, 10.175, 19.701], [6.326, 5.772, 19.701], [5.068, 3.57, 19.701], [7.584, 16.779, 19.701], [5.068, 12.376, 19.701], [7.584, 7.973, 19.701], [6.326, 1.369, 19.701], [3.81, 14.578, 19.701], [6.326, 10.175, 19.701], [3.81, 5.772, 19.701], [7.584, 0.635, 21.846], [5.068, 13.844, 21.846], [7.584, 9.441, 21.846], [5.068, 5.038, 21.846], [6.326, 2.837, 21.846], [3.81, 16.045, 21.846], [6.326, 11.642, 21.846], [3.81, 7.24, 21.846], [5.068, 0.635, 21.846], [7.584, 13.844, 21.846], [5.068, 9.441, 21.846], [7.584, 5.038, 21.846], [3.81, 2.837, 21.846], [6.326, 16.045, 21.846], [3.81, 11.642, 21.846], [6.326, 7.24, 21.846]]}, "structure_relaxed_by_DFT": {"cell_angstrom": [[5.032, 0.0, 0.0], [0.0, 17.612, 0.0], [0.0, 0.0, 27.346]], "elements": ["C", "C", "C", "C", "C", "C", "C", "C", "C", "C", "C", "C", "C", "C", "C", "C", "C", "C", "C", "C", "C", "C", "C", "C", "C", "C", "C", "C", "C", "C", "C", "C", "C", "C", "C", "C", "C", "C", "C", "C", "C", "C", "C", "C", "C", "C", "C", "C", "C", "C", "C", "C", "C", "C", "C", "C", "C", "C", "C", "C", "C", "C", "C", "C", "C", "C", "C", "C", "C", "C", "C", "C", "C", "C", "C", "C", "C", "C", "C", "C", "C", "C", "C", "C", "C", "C", "C", "C", "C", "C", "C", "C", "C", "C", "C", "C", "C", "C", "C", "C", "C", "C", "C", "C", "C", "C", "C", "C", "C", "C", "C", "C", "C", "C", "C", "C", "C", "C", "C", "C", "C", "C", "C", "C", "C", "C", "C", "C", "C", "C", "C", "C", "C", "C", "C", "C", "C", "C", "C", "C", "Cu", "Cu", "Cu", "Cu", "Cu", "Cu", "Cu", "Cu", "Cu", "Cu", "Cu", "Cu", "Au", "Au", "Au", "Au", "Cu", "Cu", "Cu", "Cu", "Cu", "Cu", "Cu", "Cu", "Cu", "Cu", "Cu", "Cu", "Au", "Au", "Au", "Au", "Cu", "Cu", "Cu", "Cu", "Cu", "Cu", "Cu", "Cu", "Cu", "Cu", "Cu", "Cu", "Au", "Au", "Au", "Au", "Cu", "Cu", "Cu", "Cu", "Cu", "Cu", "Cu", "Cu", "Cu", "Cu", "Cu", "Cu", "Au", "Au", "Au", "Au"], "positions_angstrom": [[0.687, 1.26, 5.5], [0.687, 3.776, 5.5], [0.687, 6.292, 5.5], [0.687, 8.807, 5.5], [0.687, 11.323, 5.5], [0.687, 13.839, 5.5], [0.687, 16.355, 5.5], [4.344, 1.26, 5.5], [4.344, 3.776, 5.5], [4.344, 6.292, 5.5], [4.344, 8.808, 5.5], [4.344, 11.323, 5.5], [4.344, 13.839, 5.5], [4.344, 16.355, 5.5], [1.165, 0.002, 6.179], [1.165, 2.517, 6.179], [1.165, 5.033, 6.179], [1.165, 7.549, 6.179], [1.165, 10.065, 6.179], [1.165, 12.581, 6.179], [1.165, 15.097, 6.179], [3.866, 0.002, 6.179], [3.866, 2.518, 6.179], [3.866, 5.034, 6.179], [3.866, 7.549, 6.179], [3.866, 10.065, 6.179], [3.866, 12.581, 6.179], [3.866, 15.097, 6.179], [5.031, 0.001, 7.237], [5.031, 2.517, 7.237], [5.031, 5.033, 7.237], [5.031, 7.549, 7.237], [5.031, 10.065, 7.237], [5.031, 12.581, 7.237], [5.031, 15.097, 7.237], [2.516, 0.001, 6.983], [2.516, 2.517, 6.983], [2.516, 5.033, 6.983], [2.516, 7.549, 6.983], [2.516, 10.065, 6.983], [2.516, 12.581, 6.983], [2.516, 15.097, 6.983], [2.516, 1.259, 7.928], [2.516, 3.775, 7.928], [2.516, 6.291, 7.928], [2.516, 8.806, 7.928], [2.516, 11.322, 7.928], [2.516, 13.838, 7.928], [2.516, 16.354, 7.928], [5.032, 1.259, 8.072], [5.032, 3.775, 8.072], [5.032, 6.291, 8.072], [5.032, 8.807, 8.072], [5.032, 11.323, 8.072], [5.032, 13.838, 8.072], [5.032, 16.355, 8.072], [1.258, 1.258, 8.896], [1.258, 3.774, 8.896], [1.258, 6.29, 8.896], [1.258, 8.806, 8.896], [1.258, 11.322, 8.896], [1.258, 13.838, 8.896], [1.258, 16.354, 8.896], [3.774, 1.258, 8.896], [3.774, 3.774, 8.896], [3.774, 6.29, 8.896], [3.774, 8.806, 8.896], [3.774, 11.322, 8.896], [3.774, 13.838, 8.896], [3.774, 16.354, 8.896], [1.28, 0.001, 9.783], [1.282, 2.519, 9.78], [1.283, 5.032, 9.779], [1.282, 7.546, 9.781], [1.283, 10.062, 9.782], [1.283, 12.581, 9.792], [1.28, 15.094, 9.792], [3.748, 0.002, 9.782], [3.75, 2.519, 9.78], [3.75, 5.031, 9.78], [3.75, 7.546, 9.781], [3.751, 10.062, 9.783], [3.752, 12.581, 9.793], [3.749, 15.094, 9.791], [-0.004, 0.005, 10.614], [0.001, 2.522, 10.611], [0.001, 5.032, 10.608], [-0.001, 7.543, 10.612], [0.003, 10.058, 10.614], [0.004, 12.579, 10.633], [-0.004, 15.097, 10.632], [2.514, 0.005, 10.733], [2.516, 2.522, 10.728], [2.516, 5.032, 10.729], [2.516, 7.544, 10.73], [2.517, 10.059, 10.735], [2.517, 12.58, 10.749], [2.515, 15.096, 10.748], [2.514, 1.27, 11.653], [2.517, 3.778, 11.658], [2.516, 6.286, 11.656], [2.516, 8.796, 11.658], [2.519, 11.312, 11.672], [2.517, 13.838, 11.692], [2.512, 16.362, 11.671], [5.025, 16.367, 11.467], [5.03, 1.266, 11.453], [5.035, 3.783, 11.456], [5.03, 6.28, 11.453], [5.033, 8.8, 11.458], [5.038, 11.307, 11.467], [5.032, 13.839, 11.494], [1.169, 1.278, 12.459], [1.174, 3.781, 12.468], [1.167, 6.279, 12.457], [1.17, 8.791, 12.465], [1.174, 11.304, 12.484], [1.179, 13.84, 12.512], [1.16, 16.375, 12.466], [3.86, 1.276, 12.456], [3.866, 3.785, 12.46], [3.861, 6.282, 12.464], [3.861, 8.786, 12.464], [3.872, 11.301, 12.464], [3.855, 13.837, 12.514], [3.856, 16.369, 12.482], [0.812, 0.038, 13.264], [0.791, 2.529, 13.246], [0.833, 5.032, 13.273], [0.782, 7.528, 13.225], [0.814, 10.031, 13.287], [0.793, 12.564, 13.277], [0.782, 15.125, 13.259], [4.2, 0.036, 13.276], [4.25, 2.535, 13.226], [4.203, 5.035, 13.273], [4.244, 7.529, 13.24], [4.213, 10.032, 13.272], [4.257, 12.551, 13.256], [4.243, 15.113, 13.284], [7.596, 0.46, 14.75], [5.046, 13.87, 15.458], [7.671, 9.591, 14.77], [4.996, 5.046, 15.191], [6.271, 2.681, 15.206], [3.825, 15.911, 15.158], [6.342, 11.824, 15.126], [3.866, 7.343, 15.188], [5.084, 0.482, 15.184], [7.62, 13.866, 15.381], [5.225, 9.632, 15.261], [7.539, 5.011, 14.78], [3.726, 2.71, 15.298], [6.368, 15.932, 15.291], [3.796, 11.76, 15.295], [6.41, 7.342, 15.277], [5.054, 2.131, 17.49], [7.577, 15.347, 17.524], [5.034, 10.923, 17.487], [7.599, 6.526, 17.45], [3.824, 4.33, 17.41], [6.303, -0.058, 17.39], [3.802, 13.101, 17.548], [6.307, 8.71, 17.494], [7.574, 2.14, 17.513], [5.068, 15.36, 17.532], [7.537, 10.897, 17.391], [5.077, 6.523, 17.442], [6.348, 4.332, 17.316], [3.774, -0.07, 17.353], [6.326, 13.108, 17.531], [3.79, 8.737, 17.37], [7.582, 3.563, 19.666], [5.066, 16.772, 19.666], [7.582, 12.369, 19.666], [5.066, 7.966, 19.666], [3.808, 1.362, 19.666], [6.324, 14.57, 19.666], [3.808, 10.168, 19.666], [6.324, 5.765, 19.666], [5.066, 3.563, 19.666], [7.582, 16.772, 19.666], [5.066, 12.369, 19.666], [7.582, 7.966, 19.666], [6.324, 1.362, 19.666], [3.808, 14.57, 19.666], [6.324, 10.168, 19.666], [3.808, 5.765, 19.666], [7.582, 0.628, 21.811], [5.066, 13.836, 21.811], [7.582, 9.434, 21.811], [5.066, 5.031, 21.811], [6.324, 2.829, 21.811], [3.808, 16.038, 21.811], [6.324, 11.635, 21.811], [3.808, 7.232, 21.811], [5.066, 0.628, 21.811], [7.582, 13.836, 21.811], [5.066, 9.434, 21.811], [7.582, 5.031, 21.811], [3.808, 2.829, 21.811], [6.324, 16.038, 21.811], [3.808, 11.635, 21.811], [6.324, 7.232, 21.811]]}, "run_times": ["search of a film's placings with PET-MAD (204 atoms): 181 s on 16 vCPUs (AMD EPYC).", "r²SCAN+rVV10 relaxation of a slab, 5 runs (64 to 204 atoms): 108 to 1,230 s each on 16 vCPUs (Intel Xeon).", "r²SCAN+rVV10 levels of a slab (204 atoms): 447 s on 16 vCPUs (Intel Xeon)."]}